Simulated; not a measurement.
{"formula": "V4AlGeC2", "space_group": "P-6m2", "property": "relaxed structure and formation energy", "method": {"name": "r²SCAN", "program": "dft", "known_error": "On alloys and other crystals with few anions or none in our tests, it missed measured formation enthalpies by 0.05 eV per atom and volumes by 1.5% on average. Its competing phases and elements may have used any of our builds. Put on one zero, their energies agreed within 0.13 meV per atom in nine of ten, but about one magnetic run in fifty ended in another state."}, "notes": ["A learned potential took the relaxation's first steps, and DFT finished it. No distortion of lower symmetry was looked for, except any that an order of spins or orbitals brings, so the crystal may be unstable against one.", "The hull is built from a list of measured and predicted phases of these elements, in the same method. Most of those were relaxed by a learned potential and then loosely by DFT, which in a few left the potential's cell as it was.", "In our tests the cohesive energies of 22 transition metals missed by 0.4 eV per atom on average, and a compound carries its elements' errors in proportion.", "The states at the Fermi level are averaged over about 0.1 eV.", "A label such as V1 counts that element's sites, in the structure's order.", "Our list of phases has no other structure of this formula, so none was compared."], "values": {"formation_energy_eV_per_atom": -0.559, "energy_above_hull_meV_per_atom": 4, "cohesive_energy_eV_per_atom": 5.73, "band_gap_eV": 0.0, "states_at_fermi_level_per_eV_per_atom": 0.42, "unenhanced_sommerfeld_coefficient_mJ_per_K2_per_mol_of_atoms": 0.99, "density_g_per_cm3": 5.77, "volume_Å3_per_atom": 11.78, "magnetic_order": "none", "dimensions_of_bonding": 3, "is_polar": false, "nearest_neighbours_Å": {"V–C": 2.01, "V–Ge": 2.6, "V–Al": 2.73}, "neighbours": {"V1": "3 C at 2.03 Å, 3 Ge at 2.60 Å and 9 V (3 at 2.77 and 6 at 2.94 Å)", "V2": "3 C at 2.01 Å, 3 Al at 2.73 Å and 9 V (3 at 2.77 and 6 at 2.94 Å)", "Al": "6 V at 2.73 Å and 6 Al at 2.94 Å [anticuboctahedron]", "Ge": "6 V at 2.60 Å and 6 Ge at 2.94 Å [anticuboctahedron]", "C": "6 V (3 at 2.01 and 3 at 2.03 Å) [CV₆ octahedron, angles 87 to 94°]"}, "lowest_mixture_of_other_formulas": [{"formula": "V2AlC", "space_group": "P6_3/mmc", "share_of_atoms": 0.5, "formation_energy_eV_per_atom": -0.59, "structure_is_from": "the Materials Project"}, {"formula": "V2GeC", "space_group": "P6_3/mmc", "share_of_atoms": 0.5, "formation_energy_eV_per_atom": -0.536, "structure_is_from": "the Materials Project"}], "energy_above_that_mixture_meV_per_atom": 4}, "structure": {"cell": {"a": 2.94, "c": 12.59}, "sites": [["V", "2g", 0, 0, 0.3433], ["V", "2h", "1/3", "2/3", 0.1696], ["Al", "1a", 0, 0, 0], ["Ge", "1d", "1/3", "2/3", 0.5], ["C", "2i", "2/3", "1/3", 0.2556]], "relaxed_in": "r²SCAN", "before_relaxation": {"source": "a calculated one, made by putting other elements into a structure from the Materials Project or the Crystallography Open Database and relaxing it with the learned potential PET-OMat", "space_group": "P-6m2", "cell": {"a": 2.957, "c": 12.65}, "sites": [["V", "2g", 0, 0, 0.3437], ["V", "2h", "1/3", "2/3", 0.17], ["Al", "1a", 0, 0, 0], ["Ge", "1d", "1/3", "2/3", 0.5], ["C", "2i", "2/3", "1/3", 0.2563]]}}, "notes_on_the_results": {"notes": ["Through its 3 C, each V shares edges with 3 V, and corners with 9 V (V–C–V 93 to 179°). That count leaves out Al and Ge.", "The formation energy is relative to bcc V, fcc Al, diamond Ge and graphite.", "No lower state came from starting with parallel or opposed spins."]}, "run_times": {"relaxation_and_ground_state": ["The learned potential PET-OMat, first guess at the structure, which DFT may not use (8 atoms): 7 s on 4 vCPUs (Intel Xeon).", "r²SCAN single point, 13 runs: from 6 s (8 atoms, 432 k-points, light settings) to 31 s (16 atoms, 288 k-points, spin-polarised, light settings) on 4 vCPUs (AMD EPYC), summing to 3.0 min.", "r²SCAN single point, 3 runs (16 atoms, spin-polarised, light settings): from 11 s (216 k-points) to 25 s (288 k-points) on 16 vCPUs (AMD EPYC), summing to 58 s.", "r²SCAN relaxation (8 atoms, 507 k-points, 4 steps): 12 s on 4 vCPUs (AMD EPYC).", "r²SCAN relaxation (8 atoms, 1,156 k-points, 4 steps): 11 s on 16 vCPUs (AMD EPYC).", "r²SCAN single point with band energies (8 atoms, 676 k-points, bands at 216 k-points): 21 s on 4 vCPUs (AMD EPYC).", "Together these used 33 vCPU-minutes."]}}